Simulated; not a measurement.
{"formula": "K3Zn2F7", "space_group": "I4/mmm", "property": "effective masses", "method": {"name": "r²SCAN without spin–orbit coupling or phonons, as the bare bands' conductivity masses, averaged over each edge's carriers at 300 K", "program": "The DFT code and BoltzTraP2 26.3.1", "known_error": "In our tests against HSE06 with spin–orbit coupling, r²SCAN's mean masses were 8% off for the electrons of 12 semiconductors and 13% off for the holes of nine, which were mostly too light."}, "notes": ["A carrier's mass is the harmonic mean over directions.", "The distance to the next band is the least at one k-point, among the states within 0.1 eV of the edge.", "Values are capped at 50 mₑ. A heavier mass is only rough, and the interpolation's noise can make it far too light.", "Coordinates of k are in the reciprocal axes of the conventional cell.", "The remaining notes are on the crystal's structure and ground state.", "The gap of a halide in r²SCAN is typically 25 to 35% too narrow, by our tests."], "values": {"electron_mass_mₑ": 0.52, "electron_masses_by_direction_mₑ": {"in the ab plane": 0.5, "along c": 0.55}, "electron_density_of_states_mass_mₑ": 0.51, "effective_density_of_conduction_states_at_300_K_per_cm3": 9.2e+18, "conduction_bottom_at": "Γ", "distance_to_the_next_conduction_band_eV": 1.5, "hole_mass_mₑ": 1.6, "hole_masses_by_direction_mₑ": {"in the ab plane": 1.1, "along c": "over 50"}, "hole_density_of_states_mass_mₑ": 4.2, "effective_density_of_valence_states_at_300_K_per_cm3": 2.2e+20, "valence_top_at": "zone-boundary point k = (0.5, 0.5, 0.5)", "distance_to_the_next_valence_band_eV": 0.0}, "structure": {"cell": {"a": 4.05, "c": 21.085}, "sites": [["K", "2a", 0, 0, 0], ["K", "4e", 0, 0, 0.1844], ["Zn", "4e", 0, 0, 0.4035], ["F", "2b", 0, 0, 0.5], ["F", "4e", 0, 0, 0.3083], ["F", "8g", 0, 0.5, 0.0949]], "relaxed_in": "r²SCAN", "starting_structure": "a measured one from the Crystallography Open Database"}, "ground_state": {"method": "r²SCAN", "program": "dft", "energy_above_hull_meV_per_atom": 0, "magnetic_order": "none"}, "notes_on_the_results": {"notes": ["Holes, whose edge lies at the zone-boundary point k = (0.5, 0.5, 0.5): 1.05 mₑ in the ab plane and 1200 along c, with a harmonic mean of 1.57. Their density-of-states mass, with all bands and valleys, is 4.21 mₑ. Two bands meet at the edge."]}, "run_times": {"this_property": ["r²SCAN single point with band energies, 2 runs (12 atoms, 64 k-points): 10 s (bands at 40 k-points) and 10 s (bands at 41 k-points) on 4 vCPUs (AMD EPYC).", "r²SCAN single point with band energies, 4 runs (12 atoms, 64 k-points): from 8 s (bands at 190 k-points) to 12 s (bands at 320 k-points) on 16 vCPUs (AMD EPYC), summing to 40 s.", "BoltzTraP2, band interpolation and Boltzmann transport (12 atoms, 4 bands, 481 irreducible k-points): 16 s on 4 vCPUs (AMD EPYC).", "Together these used 13 vCPU-minutes."]}}